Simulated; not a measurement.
{"formula": "Rb2Cr2O7", "space_group": "P2_1/c", "property": "electric field gradients and quadrupole couplings", "method": {"name": "r²SCAN", "program": "dft", "known_error": "In our tests on 74 crystals, 83 quadrupole couplings of various elements lay typically 10% from the measured ones, and within 25% four times in five, though small ones can be far off."}, "notes": ["The gradients are for atoms at rest. Vzz is the tensor's principal value of largest size. A coupling is the size of eQVzz/h, for the isotope's tabulated quadrupole moment Q (Stone, IAEA, INDC(NDS)-0833, 2021). A site's number counts its element's sites in the structure's order.", "The remaining notes are on the crystal's structure and ground state.", "In a chromate or an alkali metal's vanadate, the gap in r²SCAN can be too wide, as four were by 15 to 23% in our tests."], "structure": {"cell": {"a": 7.678, "b": 7.616, "c": 15.233, "beta": 116.19}, "sites": [["Rb", "4e", 0.0157, 0.1178, 0.1574], ["Rb", "4e", 0.4393, 0.7278, 0.6376], ["Cr", "4e", 0.1003, 0.1636, 0.4186], ["Cr", "4e", 0.4928, 0.2128, 0.6089], ["O", "4e", 0.0203, 0.7088, 0.5438], ["O", "4e", 0.0326, 0.5036, 0.143], ["O", "4e", 0.1713, 0.2234, 0.8508], ["O", "4e", 0.3083, 0.0816, 0.5205], ["O", "4e", 0.3608, 0.5847, 0.807], ["O", "4e", 0.3953, 0.1521, 0.1557], ["O", "4e", 0.3952, 0.6799, 0.4414]], "relaxed_in": "r²SCAN", "starting_structure": "a measured one from the Crystallography Open Database"}, "values": {"sites": {"Rb1": {"Vzz_1e21_V_per_m2": -1.1, "asymmetry": 0.71, "Vzz_axis": "at 45° to its shortest bond (to O)", "isotope": "87Rb", "quadrupole_coupling_size_MHz": 3.54, "highest_NQR_line_MHz": 1.91}, "Rb2": {"Vzz_1e21_V_per_m2": 2.07, "asymmetry": 0.54, "Vzz_axis": "at 85° to its shortest bond (to O)", "isotope": "87Rb", "quadrupole_coupling_size_MHz": 6.67, "highest_NQR_line_MHz": 3.49}, "Cr1": {"Vzz_1e21_V_per_m2": 2.96, "asymmetry": 0.29, "isotope": "53Cr", "quadrupole_coupling_size_MHz": 10.7, "highest_NQR_line_MHz": 5.45}, "Cr2": {"Vzz_1e21_V_per_m2": 3.28, "asymmetry": 0.35, "isotope": "53Cr", "quadrupole_coupling_size_MHz": 11.9, "highest_NQR_line_MHz": 6.08}, "O1": {"Vzz_1e21_V_per_m2": -4.64, "asymmetry": 0.66, "isotope": "17O", "quadrupole_coupling_size_MHz": 2.87, "highest_NQR_line_MHz": 0.804}, "O2": {"Vzz_1e21_V_per_m2": -4.3, "asymmetry": 0.79, "isotope": "17O", "quadrupole_coupling_size_MHz": 2.66, "highest_NQR_line_MHz": 0.728}, "O3": {"Vzz_1e21_V_per_m2": -4.73, "asymmetry": 0.61, "isotope": "17O", "quadrupole_coupling_size_MHz": 2.93, "highest_NQR_line_MHz": 0.826}, "O4": {"Vzz_1e21_V_per_m2": 5.68, "asymmetry": 0.63, "isotope": "17O", "quadrupole_coupling_size_MHz": 3.52, "highest_NQR_line_MHz": 0.989}, "O5": {"Vzz_1e21_V_per_m2": -4.53, "asymmetry": 0.76, "isotope": "17O", "quadrupole_coupling_size_MHz": 2.8, "highest_NQR_line_MHz": 0.772}, "O6": {"Vzz_1e21_V_per_m2": -4.57, "asymmetry": 0.64, "isotope": "17O", "quadrupole_coupling_size_MHz": 2.83, "highest_NQR_line_MHz": 0.794}, "O7": {"Vzz_1e21_V_per_m2": -4.37, "asymmetry": 0.66, "isotope": "17O", "quadrupole_coupling_size_MHz": 2.71, "highest_NQR_line_MHz": 0.758}}}, "ground_state": {"method": "r²SCAN", "program": "dft", "energy_above_hull_meV_per_atom": 0, "magnetic_order": "none"}, "run_times": {"this_property": ["r²SCAN single point with electric field gradients (44 atoms, 60 k-points): 40 s on 16 vCPUs (Intel Xeon)."]}}